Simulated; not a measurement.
{"material": "amorphous Ta₃₉Zr₃₂Hf₂₉ oxide", "family": "optical oxide films and glasses", "design": {"base": "Ta", "second": "Zr", "second_percent": 32, "third": "Hf", "third_percent": 29, "fourth": null, "fourth_percent": 0}, "nominal_atomic_percent": {"Hf": 9.08, "O": 68.7, "Ta": 12.21, "Zr": 10.02}, "method": "One cell of this glass, which learned potentials quenched from the melt and DFT then relaxed. One cell's values scatter about the glass's. Springs kept the hot anions from pairing. So fast a quench leaves more disorder than a real glass has, and the composition may really crystallise or unmix. VASP then calculated the cells in r²SCAN+rVV10 at one k-point, without spin. A cell counts as relaxed if no force is over 0.15 eV/Å. A learned potential proposes how the ions follow a strain or a field, and directions in which it slides are pinned. That can leave one cell's modulus a fifth too high. The moduli are Voigt's averages, an upper bound. Neighbours are counted within 1.32 times the cation's usual distance to its three nearest anions, and their means are over the cations. The mean bond length averages each kind of bond's median. The formation energy is from the elements' crystals and molecules, whose runs had their own cutoff and k-meshes, with no correction. The electrons' responses are plain r²SCAN's. The spectrum is of independent electrons on a finer mesh, with the empty bands raised by HSE06's shift. Tauc's line is fitted where α is 30,000 to 200,000 per cm, and no gap is given where it ends well below the cells' lowest transitions. The index is at 633 nm, from ε∞ in a finite field, with that spectrum's dispersion.", "check_against_measurements": {"summary": "Against measurements on dense films and bulk glasses of oxides and oxynitrides, this method's mean error, and its root-mean-square error in a change, were: density 1% low and 5% (45 cases); Young's modulus 18% low and 21% (29 cases); index 1% high and 3% (34 cases); dielectric constant κ 3% low and 37% (76 cases); Tauc gap 13% low and 23% (31 cases, and 1 with no value). Over amorphous materials of all sorts, they were 1% high and 2% for 50 bond lengths, and 1% high and 13% for 53 coordination numbers. No formation energy or thermal conductivity was compared.", "properties": {"density": {"bar": "met", "least_change_taken_as_resolved": "12%"}, "Young's modulus": {"bar": "missed, with an error in a change of 21% (23% among films), against a bar of 11% and 64% for predicting no change", "least_change_taken_as_resolved": "26%"}, "refractive index": {"bar": "missed, with an error in a change of 4.1% among films, against a bar of 3.5% and 19% for predicting no change", "least_change_taken_as_resolved": "7%"}, "dielectric constant κ": {"bar": "missed, with an error in a change of 37% (45% among films), against a bar of 15% and 90% for predicting no change", "least_change_taken_as_resolved": "57%"}, "Tauc gap": {"bar": "missed, with an error in a change of 23%, against a bar of 9% and 39% for predicting no change", "least_change_taken_as_resolved": "26%"}, "mean bond length": {"bar": "missed, with an error in a change of 2.7% among films, against a bar of 2% and 22% for predicting no change", "least_change_taken_as_resolved": "4%"}, "mean coordination number": {"bar": "missed, with an error in a change of 13% (15% among films), against a bar of 10% and 69% for predicting no change", "least_change_taken_as_resolved": "17%"}}}, "known_limit": "In the comparison with measurements, five of nine films with much La or Zr had a calculated κ of 1.6 to 1.8 times the measured one, though two of LaLuO₃ had a third too little. So a rise in κ that comes from adding either may not be real.", "atoms_in_the_cell": {"Hf": 9, "O": 68, "Ta": 12, "Zr": 10}, "density_g_per_cm3": 7.514, "youngs_modulus_gpa": 122.956, "mean_coordination": 6.29, "mean_bond_length_angstrom": 2.065, "formation_energy_ev_per_atom": -3.412, "static_dielectric_constant": 19.876, "refractive_index": 2.127, "tauc_gap_ev": 4.893, "bulk_modulus_gpa": 97.161, "shear_modulus_gpa": 47.691, "electronic_dielectric_constant": 4.363, "hse06_gap_between_levels_at_gamma_ev": 4.801, "failures": [], "structure_from_the_learned_potential": {"cubic_cell_side_angstrom": 10.875, "positions_angstrom": {"Hf": [[1.631, 9.727, 6.649], [2.698, 10.265, 2.934], [7.47, 2.249, 0.849], [4.745, 10.753, 0.254], [3.981, 1.408, 8.437], [7.828, 5.294, 6.219], [9.002, 5.788, 2.439], [9.735, 0.62, 5.695], [3.63, 4.973, 6.382]], "O": [[2.193, 8.835, 4.576], [8.543, 8.001, 10.514], [6.001, 6.381, 10.296], [9.159, 5.428, 0.448], [4.295, 0.845, 2.279], [0.738, 6.252, 4.842], [0.351, 9.406, 10.682], [4.185, 10.318, 9.263], [4.576, 9.491, 3.524], [2.355, 0.591, 7.568], [4.552, 3.836, 2.374], [7.924, 4.076, 2.289], [10.523, 2.275, 4.642], [8.97, 7.038, 6.043], [3.816, 6.343, 4.933], [5.778, 0.923, 7.728], [3.639, 9.086, 6.754], [0.235, 8.33, 6.973], [5.814, 8.603, 8.255], [6.851, 2.181, 2.84], [3.075, 9.926, 0.879], [0.825, 3.934, 10.848], [2.236, 2.623, 1.864], [5.794, 4.742, 5.704], [7.239, 9.64, 3.044], [9.797, 4.654, 6.256], [7.747, 3.369, 4.909], [7.697, 5.986, 4.188], [8.261, 7.661, 2.25], [8.273, 9.176, 8.353], [6.277, 3.749, 0.256], [5.838, 5.923, 2.232], [8.645, 0.868, 4.024], [9.009, 10.381, 0.704], [7.477, 3.595, 7.493], [6.313, 8.476, 5.576], [8.274, 1.09, 7.14], [0.833, 10.813, 2.371], [0.574, 10.712, 5.404], [2.561, 3.756, 4.672], [1.469, 1.161, 10.553], [1.094, 6.667, 10.755], [7.495, 6.324, 8.024], [4.167, 1.794, 10.448], [10.862, 6.515, 2.311], [9.761, 4.118, 8.98], [6.594, 0.403, 1.094], [3.899, 6.492, 7.753], [1.583, 4.98, 6.809], [0.13, 10.51, 8.09], [4.374, 3.08, 7.177], [8.547, 9.787, 5.75], [6.155, 9.043, 0.08], [9.404, 2.059, 1.603], [10.122, 4.348, 3.501], [3.502, 4.595, 10.857], [10.068, 1.472, 9.678], [2.021, 8.658, 8.83], [3.692, 7.674, 10.43], [10.106, 8.589, 3.933], [1.944, 8.211, 2.103], [2.753, 0.963, 4.237], [10.352, 6.718, 8.812], [5.057, 2.575, 4.489], [2.267, 2.763, 8.87], [6.227, 0.458, 5.381], [10.616, 2.183, 7.258], [7.619, 1.985, 9.749]], "Ta": [[8.802, 2.505, 8.436], [0.736, 7.648, 3.566], [3.414, 2.518, 3.424], [2.482, 2.992, 0.018], [1.948, 8.3, 0.141], [10.575, 5.316, 10.216], [8.94, 2.668, 3.476], [7.105, 7.581, 9.29], [3.876, 8.197, 8.593], [0.824, 1.405, 8.622], [5.219, 5.158, 0.655], [7.703, 9.192, 1.171]], "Zr": [[6.155, 2.437, 6.299], [6.054, 0.37, 3.398], [8.127, 8.195, 4.478], [0.537, 4.032, 5.1], [4.318, 8.223, 5.042], [10.798, 6.381, 6.818], [6.93, 10.088, 6.952], [10.742, 0.519, 0.84], [10.185, 8.826, 8.939], [6.175, 4.301, 3.581]]}}, "structure_relaxed_by_dft": {"cubic_cell_side_angstrom": 10.849, "positions_angstrom": {"Hf": [[1.648, 9.71, 6.567], [2.688, 10.219, 2.931], [7.405, 2.317, 0.857], [4.756, 10.732, 0.259], [3.988, 1.408, 8.416], [7.785, 5.295, 6.219], [9.0, 5.748, 2.445], [9.727, 0.569, 5.669], [3.593, 4.932, 6.369]], "O": [[2.204, 8.762, 4.571], [8.543, 7.986, 10.523], [5.973, 6.39, 10.272], [9.111, 5.4, 0.454], [4.294, 0.839, 2.271], [0.719, 6.167, 4.843], [0.358, 9.438, 10.608], [4.185, 10.296, 9.24], [4.564, 9.446, 3.514], [2.372, 0.584, 7.52], [4.5, 3.842, 2.378], [7.859, 4.076, 2.28], [10.47, 2.21, 4.597], [8.957, 7.019, 6.045], [3.775, 6.269, 4.888], [5.795, 0.915, 7.735], [3.654, 9.074, 6.715], [0.3, 8.282, 6.945], [5.81, 8.572, 8.228], [6.82, 2.186, 2.851], [3.078, 9.904, 0.873], [0.807, 3.911, 10.832], [2.208, 2.58, 1.865], [5.766, 4.752, 5.703], [7.189, 9.574, 3.043], [9.734, 4.622, 6.263], [7.701, 3.365, 4.914], [7.677, 5.973, 4.183], [8.281, 7.628, 2.268], [8.262, 9.182, 8.36], [6.197, 3.792, 0.253], [5.754, 5.962, 2.267], [8.577, 0.824, 4.009], [9.033, 10.348, 0.807], [7.44, 3.609, 7.492], [6.302, 8.425, 5.573], [8.275, 1.134, 7.096], [0.848, 10.813, 2.331], [0.594, 10.657, 5.289], [2.528, 3.703, 4.7], [1.485, 1.16, 10.485], [1.102, 6.674, 10.734], [7.511, 6.314, 8.031], [4.17, 1.798, 10.434], [0.022, 6.444, 2.292], [9.773, 4.143, 8.948], [6.601, 0.427, 1.088], [3.862, 6.492, 7.701], [1.556, 4.938, 6.831], [0.091, 10.521, 7.918], [4.367, 3.061, 7.154], [8.533, 9.743, 5.754], [6.158, 9.034, 0.067], [9.347, 2.087, 1.581], [10.054, 4.305, 3.532], [3.444, 4.607, 10.844], [10.058, 1.438, 9.593], [2.022, 8.692, 8.815], [3.683, 7.656, 10.4], [10.117, 8.527, 3.938], [1.929, 8.203, 2.097], [2.78, 0.919, 4.251], [10.33, 6.737, 8.808], [5.034, 2.58, 4.492], [2.286, 2.763, 8.833], [6.205, 0.454, 5.377], [10.653, 2.254, 7.192], [7.646, 2.062, 9.744]], "Ta": [[8.803, 2.547, 8.395], [0.763, 7.569, 3.576], [3.396, 2.498, 3.426], [2.476, 2.971, 0.022], [1.948, 8.326, 0.133], [10.561, 5.334, 10.223], [8.868, 2.643, 3.476], [7.11, 7.578, 9.295], [3.872, 8.198, 8.558], [0.85, 1.415, 8.549], [5.145, 5.206, 0.672], [7.708, 9.155, 1.186]], "Zr": [[6.158, 2.427, 6.284], [6.053, 0.35, 3.398], [8.117, 8.153, 4.471], [0.495, 3.952, 5.149], [4.324, 8.15, 5.018], [10.769, 6.337, 6.83], [6.907, 10.056, 6.954], [10.712, 0.584, 0.827], [10.2, 8.842, 8.876], [6.124, 4.32, 3.589]]}}, "run_times": ["melt and quench on the learned potential PET-MAD-S 1.6 (with VASP's single points, to correct its pressure), 6 runs (99 atoms): 5,233 to 12,994 s each on 4 vCPUs (AMD EPYC, Intel Xeon).", "r²SCAN+rVV10 relaxation in VASP, 6 runs (99 atoms): 619 to 1,696 s each on 16 vCPUs (AMD EPYC, Intel Xeon).", "r²SCAN response to a field in VASP, 4 runs (99 atoms): 1,136 to 3,848 s each on 16 vCPUs (AMD EPYC, Intel Xeon).", "r²SCAN+rVV10 force constants in VASP, 4 runs (99 atoms): 466 to 996 s each on 16 vCPUs (AMD EPYC, Intel Xeon).", "r²SCAN+rVV10 elastic constants in VASP, 6 runs (99 atoms): 820 to 2,060 s each on 16 vCPUs (AMD EPYC, Intel Xeon).", "HSE06 levels in VASP, 4 runs (99 atoms): 171 to 573 s each on 16 vCPUs (AMD EPYC, Intel Xeon).", "r²SCAN optical spectrum in VASP, 4 runs (99 atoms): 877 to 1,386 s each on 16 vCPUs (AMD EPYC)."]}